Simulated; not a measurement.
{"formula": "RbLiNp2S4", "space_group": "Cmcm", "property": "band gap", "method": {"name": "HSE06, without phonons or spin–orbit coupling", "program": "dft", "known_error": "We have no test on such magnets, and in our tests on four magnetic dioxides of actinides HSE06 missed the measured gap by 0.3 eV on average."}, "notes": ["HSE06 with spin–orbit coupling isn't set up here for magnets.", "Spin–orbit coupling, which is left out, splits a partly filled f shell, and may change this gap markedly.", "Coordinates of k are in the reciprocal axes of the conventional cell.", "The remaining notes are on the crystal's structure and ground state.", "A partly filled 5f shell has several states in r²SCAN, and a calculation can end in one that is up to 0.1 eV per atom above the lowest, with another gap and another ranking of the magnetic orders.", "The ground state's moments on neptunium are the spins alone, without the orbital moments that spin–orbit coupling brings. The real moments on neptunium, and their order, may be quite different, or they may vanish.", "r²SCAN puts the filled 5f levels of neptunium too high and the empty ones too low, so the real gap may be much wider than r²SCAN's.", "r²SCAN can choose the wrong magnetic order, or give one to a crystal that really has none."], "caution": "Some of these results are doubtful; see the notes after them.", "values": {"band_gap_eV": 1.14, "gap_type": "indirect", "valence_top_at": "zone-boundary point k = (0, 0, 0.5)", "conduction_bottom_at": "zone-boundary point k = (0, 1, 0)", "least_direct_gap_eV": 1.24, "least_direct_gap_at": "zone-boundary point k = (0, 1, 0)", "band_gap_with_spin_orbit_eV": null}, "structure": {"cell": {"a": 4.156, "b": 13.938, "c": 14.189}, "sites": [["Rb", "4c", 0, 0.1061, 0.25], ["Li", "4c", 0, 0.8323, 0.25], ["Np", "8f", 0, 0.3672, 0.059], ["S", "4a", 0, 0, 0], ["S", "4c", 0, 0.4195, 0.25], ["S", "8f", 0, 0.2588, 0.6076]], "relaxed_in": "r²SCAN", "starting_structure": "a calculated one from the Alexandria database"}, "ground_state": {"method": "r²SCAN", "program": "dft", "energy_above_hull_meV_per_atom": 0, "band_gap_eV": 0.43, "magnetic_order": "antiferromagnetic", "kind_of_order_is_decided_in_this_method": false}, "notes_on_the_results": {"notes": ["HSE06's state is the lower of two that were found with the d or f orbitals filled differently, by 24 meV per atom.", "The remaining notes are on the crystal's structure and ground state.", "Its orders lie further apart than couplings of spins could put them, mostly by their fillings of the 5f orbitals, so the order is in doubt."]}, "run_times": {"this_property": ["HSE06 single point with band energies, 2 runs (16 atoms, 24 k-points, bands at 3 k-points, spin-polarised): 9.5 to 14 min each on 16 vCPUs.", "PBEsol+U single point, 2 runs (16 atoms, 12 k-points, spin-polarised): 20 s to 2.3 min each on 4 vCPUs (Intel Xeon).", "PBEsol+U search for the lowest filling of the orbitals (16 atoms, 12 k-points, spin-polarised, light settings): 3.6 min on 4 vCPUs (Intel Xeon).", "Together these used 6.6 vCPU-hours."]}}